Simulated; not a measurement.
{"series": "On fluorinated bixbyite In₂O₃(111), with 3.4 F per nm², one In atom takes one NMe₂ after another", "what_changes": "their number", "about": "These values are gathered from the members' own records, and the series may have further members that aren't given here. A pair of members is compared in the methods that have both. The methods disagree on it if two put it in opposite orders, each by more than any stated margin, and it's otherwise too close to tell if one is within that margin. Signs are counted likewise. A percentage is null where the mean size is within the margin. Agreement between methods doesn't show that they're right.", "quantities": [{"quantity": "the energy to take up the last ligand from its acid, in eV", "methods_and_checks": ["A model of a step in thermal atomic layer etching. Materials and reagents are varied systematically, so this pair needn't be a known or workable etch. Each value is the energy of its equation's right side less the left, so a large positive one is a very unfavourable step. What isn't in square brackets is a gas. Each gas is the one written molecule, though some would condense or form dimers, as those of Al and Ga do strongly. Plane-wave PAW DFT, with no zero-point terms. Learned potentials proposed the structures, r²SCAN+rVV10 converged them, and any other method is a single point on those. RPBE has no dispersion term, so can put a state that dispersion binds, as it does a large adsorbed molecule, far too high. This sort missed our check against the temperatures at which chlorosilanes and TiCl₄ begin to etch fluoride powders, which tests only an order. Over 17 cases, the energy of an atom's whole removal from one flat face in r²SCAN+rVV10 put 28 of 38 like pairs (74%) in the measured order, where the mark was 75% and chance gives 50%. Those cases rest on seven slabs, and no other ligand or sort of surface was tested. With two or more ligands on the atom, one search alone can miss a far lower form. "], "members": [{"member": "1", "note": "[surface] + HNMe₂ → [In with 1 NMe₂] + HF. NMe₂ is dimethylamide.", "r²SCAN+rVV10": 0.8, "HSE06-D3(BJ)": 0.65, "rev-vdW-DF2": 0.71, "RPBE": 1.32, "ωB97M-V": 0.75}, {"member": "2", "note": "[In with 1 NMe₂] + HNMe₂ → [In with 2 NMe₂] + HF. NMe₂ is dimethylamide. By a learned potential, the surface with 2 NMe₂ on its In atom and 2 F fewer is metastable by about 0.9 eV.", "r²SCAN+rVV10": 1.18, "HSE06-D3(BJ)": 1.02, "rev-vdW-DF2": 1.1, "RPBE": 1.79, "ωB97M-V": 1.12}, {"member": "3", "note": "[In with 2 NMe₂] + HNMe₂ → [In with 3 NMe₂] + HF. NMe₂ is dimethylamide. By a learned potential, the surface with 2 NMe₂ on its In atom and 2 F fewer is metastable by about 0.9 eV.", "r²SCAN+rVV10": 1.44, "HSE06-D3(BJ)": 1.32, "rev-vdW-DF2": 1.35, "RPBE": 2.12, "ωB97M-V": 1.4}], "agreement": {"margin": 0.03, "all methods but RPBE": {"on_each_member's_sign": {"agree": 3, "disagree": 0}, "on_each_pair's_order": {"agree": 3, "disagree": 0}}, "all methods": {"on_each_member's_sign": {"agree": 3, "disagree": 0}, "on_each_pair's_order": {"agree": 3, "disagree": 0}}, "HSE06-D3(BJ) against r²SCAN+rVV10": {"on_each_member's_sign": {"agree": 3, "disagree": 0}, "on_each_pair's_order": {"agree": 3, "disagree": 0}, "mean_difference": -0.143, "mean_absolute_difference_as_percent_of_the_mean_size": 12.6, "mean_absolute_difference_in_changes_between_members_as_percent_of_their_mean_size": 6.3}, "rev-vdW-DF2 against r²SCAN+rVV10": {"on_each_member's_sign": {"agree": 3, "disagree": 0}, "on_each_pair's_order": {"agree": 3, "disagree": 0}, "mean_difference": -0.0867, "mean_absolute_difference_as_percent_of_the_mean_size": 7.6, "mean_absolute_difference_in_changes_between_members_as_percent_of_their_mean_size": 1.6}, "ωB97M-V against r²SCAN+rVV10": {"on_each_member's_sign": {"agree": 3, "disagree": 0}, "on_each_pair's_order": {"agree": 3, "disagree": 0}, "mean_difference": -0.05, "mean_absolute_difference_as_percent_of_the_mean_size": 4.4, "mean_absolute_difference_in_changes_between_members_as_percent_of_their_mean_size": 3.1}, "RPBE against r²SCAN+rVV10": {"on_each_member's_sign": {"agree": 3, "disagree": 0}, "on_each_pair's_order": {"agree": 3, "disagree": 0}, "mean_difference": 0.603, "mean_absolute_difference_as_percent_of_the_mean_size": 52.9, "mean_absolute_difference_in_changes_between_members_as_percent_of_their_mean_size": 25.0}}}, {"quantity": "the energy for the atom to leave with its ligands, in eV", "methods_and_checks": ["A model of a step in thermal atomic layer etching. Materials and reagents are varied systematically, so this pair needn't be a known or workable etch. Each value is the energy of its equation's right side less the left, so a large positive one is a very unfavourable step. What isn't in square brackets is a gas. Each gas is the one written molecule, though some would condense or form dimers, as those of Al and Ga do strongly. Plane-wave PAW DFT, with no zero-point terms. Learned potentials proposed the structures, r²SCAN+rVV10 converged them, and any other method is a single point on those. RPBE has no dispersion term, so can put a state that dispersion binds, as it does a large adsorbed molecule, far too high. This sort missed our check against the temperatures at which chlorosilanes and TiCl₄ begin to etch fluoride powders, which tests only an order. Over 17 cases, the energy of an atom's whole removal from one flat face in r²SCAN+rVV10 put 28 of 38 like pairs (74%) in the measured order, where the mark was 75% and chance gives 50%. Those cases rest on seven slabs, and no other ligand or sort of surface was tested. With two or more ligands on the atom, one search alone can miss a far lower form. "], "members": [{"member": "1", "note": "[In with 1 NMe₂] → [vacancy] + InF₂(NMe₂).", "r²SCAN+rVV10": 6.23, "HSE06-D3(BJ)": 5.84, "rev-vdW-DF2": 5.13, "RPBE": 3.0, "ωB97M-V": 6.3}, {"member": "2", "note": "[In with 2 NMe₂] → [vacancy] + InF(NMe₂)₂. By a learned potential, the surface with 2 NMe₂ on its In atom and 2 F fewer is metastable by about 0.9 eV.", "r²SCAN+rVV10": 5.63, "HSE06-D3(BJ)": 5.34, "rev-vdW-DF2": 4.56, "RPBE": 1.9, "ωB97M-V": 5.75}, {"member": "3", "note": "[In with 3 NMe₂] → [vacancy] + In(NMe₂)₃. By a learned potential, the surface with 3 NMe₂ on its In atom and 3 F fewer is metastable by about 0.7 eV.", "r²SCAN+rVV10": 5.03, "HSE06-D3(BJ)": 4.78, "rev-vdW-DF2": 4.0, "RPBE": 0.78, "ωB97M-V": 5.15}], "agreement": {"margin": 0.03, "all methods but RPBE": {"on_each_member's_sign": {"agree": 3, "disagree": 0}, "on_each_pair's_order": {"agree": 3, "disagree": 0}}, "all methods": {"on_each_member's_sign": {"agree": 3, "disagree": 0}, "on_each_pair's_order": {"agree": 3, "disagree": 0}}, "HSE06-D3(BJ) against r²SCAN+rVV10": {"on_each_member's_sign": {"agree": 3, "disagree": 0}, "on_each_pair's_order": {"agree": 3, "disagree": 0}, "mean_difference": -0.31, "mean_absolute_difference_as_percent_of_the_mean_size": 5.5, "mean_absolute_difference_in_changes_between_members_as_percent_of_their_mean_size": 11.7}, "rev-vdW-DF2 against r²SCAN+rVV10": {"on_each_member's_sign": {"agree": 3, "disagree": 0}, "on_each_pair's_order": {"agree": 3, "disagree": 0}, "mean_difference": -1.07, "mean_absolute_difference_as_percent_of_the_mean_size": 18.9, "mean_absolute_difference_in_changes_between_members_as_percent_of_their_mean_size": 5.8}, "ωB97M-V against r²SCAN+rVV10": {"on_each_member's_sign": {"agree": 3, "disagree": 0}, "on_each_pair's_order": {"agree": 3, "disagree": 0}, "mean_difference": 0.103, "mean_absolute_difference_as_percent_of_the_mean_size": 1.8, "mean_absolute_difference_in_changes_between_members_as_percent_of_their_mean_size": 4.2}, "RPBE against r²SCAN+rVV10": {"on_each_member's_sign": {"agree": 3, "disagree": 0}, "on_each_pair's_order": {"agree": 3, "disagree": 0}, "mean_difference": -3.74, "mean_absolute_difference_as_percent_of_the_mean_size": 66.4, "mean_absolute_difference_in_changes_between_members_as_percent_of_their_mean_size": 85.0}}}, {"quantity": "the energy of the whole removal from this site, in eV", "methods_and_checks": ["A model of a step in thermal atomic layer etching. Materials and reagents are varied systematically, so this pair needn't be a known or workable etch. Each value is the energy of its equation's right side less the left, so a large positive one is a very unfavourable step. What isn't in square brackets is a gas. Each gas is the one written molecule, though some would condense or form dimers, as those of Al and Ga do strongly. Plane-wave PAW DFT, with no zero-point terms. Learned potentials proposed the structures, r²SCAN+rVV10 converged them, and any other method is a single point on those. RPBE has no dispersion term, so can put a state that dispersion binds, as it does a large adsorbed molecule, far too high. This sort missed our check against the temperatures at which chlorosilanes and TiCl₄ begin to etch fluoride powders, which tests only an order. Over 17 cases, the energy of an atom's whole removal from one flat face in r²SCAN+rVV10 put 28 of 38 like pairs (74%) in the measured order, where the mark was 75% and chance gives 50%. Those cases rest on seven slabs, and no other ligand or sort of surface was tested. With two or more ligands on the atom, one search alone can miss a far lower form. "], "members": [{"member": "1", "note": "[surface] + HNMe₂ → [vacancy] + InF₂(NMe₂) + HF.", "r²SCAN+rVV10": 7.03, "HSE06-D3(BJ)": 6.49, "rev-vdW-DF2": 5.84, "RPBE": 4.32, "ωB97M-V": 7.05}, {"member": "2", "note": "[surface] + 2 HNMe₂ → [vacancy] + InF(NMe₂)₂ + 2 HF.", "r²SCAN+rVV10": 7.61, "HSE06-D3(BJ)": 7.01, "rev-vdW-DF2": 6.37, "RPBE": 5.01, "ωB97M-V": 7.63}, {"member": "3", "note": "[surface] + 3 HNMe₂ → [vacancy] + In(NMe₂)₃ + 3 HF.", "r²SCAN+rVV10": 8.45, "HSE06-D3(BJ)": 7.77, "rev-vdW-DF2": 7.16, "RPBE": 6.0, "ωB97M-V": 8.42}], "agreement": {"margin": 0.03, "all methods but RPBE": {"on_each_member's_sign": {"agree": 3, "disagree": 0}, "on_each_pair's_order": {"agree": 3, "disagree": 0}}, "all methods": {"on_each_member's_sign": {"agree": 3, "disagree": 0}, "on_each_pair's_order": {"agree": 3, "disagree": 0}}, "HSE06-D3(BJ) against r²SCAN+rVV10": {"on_each_member's_sign": {"agree": 3, "disagree": 0}, "on_each_pair's_order": {"agree": 3, "disagree": 0}, "mean_difference": -0.607, "mean_absolute_difference_as_percent_of_the_mean_size": 7.9, "mean_absolute_difference_in_changes_between_members_as_percent_of_their_mean_size": 9.9}, "rev-vdW-DF2 against r²SCAN+rVV10": {"on_each_member's_sign": {"agree": 3, "disagree": 0}, "on_each_pair's_order": {"agree": 3, "disagree": 0}, "mean_difference": -1.24, "mean_absolute_difference_as_percent_of_the_mean_size": 16.1, "mean_absolute_difference_in_changes_between_members_as_percent_of_their_mean_size": 7.0}, "ωB97M-V against r²SCAN+rVV10": {"on_each_member's_sign": {"agree": 3, "disagree": 0}, "on_each_pair's_order": {"agree": 3, "disagree": 0}, "mean_difference": 0.00333, "mean_absolute_difference_as_percent_of_the_mean_size": 0.3, "mean_absolute_difference_in_changes_between_members_as_percent_of_their_mean_size": 3.5}, "RPBE against r²SCAN+rVV10": {"on_each_member's_sign": {"agree": 3, "disagree": 0}, "on_each_pair's_order": {"agree": 3, "disagree": 0}, "mean_difference": -2.59, "mean_absolute_difference_as_percent_of_the_mean_size": 33.6, "mean_absolute_difference_in_changes_between_members_as_percent_of_their_mean_size": 18.3}}}, {"quantity": "the energy to take up the last ligand from another reagent, in eV", "methods_and_checks": ["A model of a step in thermal atomic layer etching. Materials and reagents are varied systematically, so this pair needn't be a known or workable etch. Each value is the energy of its equation's right side less the left, so a large positive one is a very unfavourable step. What isn't in square brackets is a gas. Each gas is the one written molecule, though some would condense or form dimers, as those of Al and Ga do strongly. Plane-wave PAW DFT, with no zero-point terms. Learned potentials proposed the structures, r²SCAN+rVV10 converged them, and any other method is a single point on those. RPBE has no dispersion term, so can put a state that dispersion binds, as it does a large adsorbed molecule, far too high. This sort missed our check against the temperatures at which chlorosilanes and TiCl₄ begin to etch fluoride powders, which tests only an order. Over 17 cases, the energy of an atom's whole removal from one flat face in r²SCAN+rVV10 put 28 of 38 like pairs (74%) in the measured order, where the mark was 75% and chance gives 50%. Those cases rest on seven slabs, and no other ligand or sort of surface was tested. With two or more ligands on the atom, one search alone can miss a far lower form. "], "members": [{"member": "1", "note": "[surface] + Ga(NMe₂)₃ → [In with 1 NMe₂] + GaF(NMe₂)₂.", "r²SCAN+rVV10": 0.06, "HSE06-D3(BJ)": -0.04, "rev-vdW-DF2": 0.02, "RPBE": 0.41, "ωB97M-V": 0.05}, {"member": "2", "note": "[In with 1 NMe₂] + Ga(NMe₂)₃ → [In with 2 NMe₂] + GaF(NMe₂)₂. By a learned potential, the surface with 2 NMe₂ on its In atom and 2 F fewer is metastable by about 0.9 eV.", "r²SCAN+rVV10": 0.45, "HSE06-D3(BJ)": 0.34, "rev-vdW-DF2": 0.4, "RPBE": 0.88, "ωB97M-V": 0.42}, {"member": "3", "note": "[In with 2 NMe₂] + Ga(NMe₂)₃ → [In with 3 NMe₂] + GaF(NMe₂)₂. By a learned potential, the surface with 2 NMe₂ on its In atom and 2 F fewer is metastable by about 0.9 eV.", "r²SCAN+rVV10": 0.7, "HSE06-D3(BJ)": 0.64, "rev-vdW-DF2": 0.66, "RPBE": 1.2, "ωB97M-V": 0.7}], "agreement": {"margin": 0.03, "all methods but RPBE": {"on_each_member's_sign": {"agree": 2, "disagree": 1}, "on_each_pair's_order": {"agree": 3, "disagree": 0}}, "all methods": {"on_each_member's_sign": {"agree": 2, "disagree": 1}, "on_each_pair's_order": {"agree": 3, "disagree": 0}}, "HSE06-D3(BJ) against r²SCAN+rVV10": {"on_each_member's_sign": {"agree": 2, "disagree": 1}, "on_each_pair's_order": {"agree": 3, "disagree": 0}, "mean_difference": -0.09, "mean_absolute_difference_as_percent_of_the_mean_size": 22.3, "mean_absolute_difference_in_changes_between_members_as_percent_of_their_mean_size": 7.8}, "rev-vdW-DF2 against r²SCAN+rVV10": {"on_each_member's_sign": {"agree": 2, "disagree": 0, "too_close_to_tell": 1}, "on_each_pair's_order": {"agree": 3, "disagree": 0}, "mean_difference": -0.0433, "mean_absolute_difference_as_percent_of_the_mean_size": 10.7, "mean_absolute_difference_in_changes_between_members_as_percent_of_their_mean_size": 1.6}, "ωB97M-V against r²SCAN+rVV10": {"on_each_member's_sign": {"agree": 3, "disagree": 0}, "on_each_pair's_order": {"agree": 3, "disagree": 0}, "mean_difference": -0.0133, "mean_absolute_difference_as_percent_of_the_mean_size": 3.3, "mean_absolute_difference_in_changes_between_members_as_percent_of_their_mean_size": 4.7}, "RPBE against r²SCAN+rVV10": {"on_each_member's_sign": {"agree": 3, "disagree": 0}, "on_each_pair's_order": {"agree": 3, "disagree": 0}, "mean_difference": 0.427, "mean_absolute_difference_as_percent_of_the_mean_size": 105.8, "mean_absolute_difference_in_changes_between_members_as_percent_of_their_mean_size": 23.4}}}, {"quantity": "the energy of the whole removal from this site by that reagent, in eV", "methods_and_checks": ["A model of a step in thermal atomic layer etching. Materials and reagents are varied systematically, so this pair needn't be a known or workable etch. Each value is the energy of its equation's right side less the left, so a large positive one is a very unfavourable step. What isn't in square brackets is a gas. Each gas is the one written molecule, though some would condense or form dimers, as those of Al and Ga do strongly. Plane-wave PAW DFT, with no zero-point terms. Learned potentials proposed the structures, r²SCAN+rVV10 converged them, and any other method is a single point on those. RPBE has no dispersion term, so can put a state that dispersion binds, as it does a large adsorbed molecule, far too high. This sort missed our check against the temperatures at which chlorosilanes and TiCl₄ begin to etch fluoride powders, which tests only an order. Over 17 cases, the energy of an atom's whole removal from one flat face in r²SCAN+rVV10 put 28 of 38 like pairs (74%) in the measured order, where the mark was 75% and chance gives 50%. Those cases rest on seven slabs, and no other ligand or sort of surface was tested. With two or more ligands on the atom, one search alone can miss a far lower form. "], "members": [{"member": "1", "note": "[surface] + Ga(NMe₂)₃ → [vacancy] + InF₂(NMe₂) + GaF(NMe₂)₂.", "r²SCAN+rVV10": 6.29, "HSE06-D3(BJ)": 5.81, "rev-vdW-DF2": 5.15, "RPBE": 3.41, "ωB97M-V": 6.35}, {"member": "2", "note": "[surface] + 2 Ga(NMe₂)₃ → [vacancy] + InF(NMe₂)₂ + 2 GaF(NMe₂)₂.", "r²SCAN+rVV10": 6.14, "HSE06-D3(BJ)": 5.65, "rev-vdW-DF2": 4.98, "RPBE": 3.19, "ωB97M-V": 6.23}, {"member": "3", "note": "[surface] + 3 Ga(NMe₂)₃ → [vacancy] + In(NMe₂)₃ + 3 GaF(NMe₂)₂.", "r²SCAN+rVV10": 6.25, "HSE06-D3(BJ)": 5.73, "rev-vdW-DF2": 5.08, "RPBE": 3.27, "ωB97M-V": 6.32}], "agreement": {"margin": 0.03, "all methods but RPBE": {"on_each_member's_sign": {"agree": 3, "disagree": 0}, "on_each_pair's_order": {"agree": 2, "disagree": 0, "too_close_to_tell": 1}}, "all methods": {"on_each_member's_sign": {"agree": 3, "disagree": 0}, "on_each_pair's_order": {"agree": 2, "disagree": 0, "too_close_to_tell": 1}}, "HSE06-D3(BJ) against r²SCAN+rVV10": {"on_each_member's_sign": {"agree": 3, "disagree": 0}, "on_each_pair's_order": {"agree": 3, "disagree": 0}, "mean_difference": -0.497, "mean_absolute_difference_as_percent_of_the_mean_size": 8.0, "mean_absolute_difference_in_changes_between_members_as_percent_of_their_mean_size": 26.7}, "rev-vdW-DF2 against r²SCAN+rVV10": {"on_each_member's_sign": {"agree": 3, "disagree": 0}, "on_each_pair's_order": {"agree": 3, "disagree": 0}, "mean_difference": -1.16, "mean_absolute_difference_as_percent_of_the_mean_size": 18.6, "mean_absolute_difference_in_changes_between_members_as_percent_of_their_mean_size": 20.0}, "ωB97M-V against r²SCAN+rVV10": {"on_each_member's_sign": {"agree": 3, "disagree": 0}, "on_each_pair's_order": {"agree": 2, "disagree": 0, "too_close_to_tell": 1}, "mean_difference": 0.0733, "mean_absolute_difference_as_percent_of_the_mean_size": 1.2, "mean_absolute_difference_in_changes_between_members_as_percent_of_their_mean_size": 20.0}, "RPBE against r²SCAN+rVV10": {"on_each_member's_sign": {"agree": 3, "disagree": 0}, "on_each_pair's_order": {"agree": 3, "disagree": 0}, "mean_difference": -2.94, "mean_absolute_difference_as_percent_of_the_mean_size": 47.2, "mean_absolute_difference_in_changes_between_members_as_percent_of_their_mean_size": 66.7}}}]}